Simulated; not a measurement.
{"formula": "Sc2Co3Rh", "space_group": "P6_3/mmc", "property": "electric field gradients and quadrupole couplings", "method": {"name": "r²SCAN", "program": "dft", "known_error": "In our tests on 74 crystals, none a known magnet or with a U, 83 quadrupole couplings lay typically 10% from the measured ones, but small ones can be far off, and in four salts with nearly degenerate d orbitals Fe's Mössbauer splittings were mostly 1.6 to 3 times too large."}, "notes": ["The gradients are for atoms at rest. Vzz is the tensor's principal value of largest size. A coupling is the size of eQVzz/h, for the isotope's tabulated quadrupole moment Q (Stone, IAEA, INDC(NDS)-0833, 2021).", "The gradients are those of the magnetic state, whose order, uneven filling of the orbitals or slight distortion can give a site a gradient or an asymmetry that the structure's symmetry forbids. Where it makes a site's atoms differ, the largest is given. An NQR line leaves out the hyperfine field of that order, which would split it.", "The remaining notes are on the crystal's structure and ground state.", "r²SCAN puts the magnetic metals Cr, Fe and Co too low in energy beside many of their compounds, so one that has been made can seem unstable, most of all where that element is among its competing phases.", "r²SCAN can give a metal moments that are too large, or that the real one lacks, and can choose the wrong order."], "caution": "Some of these results are doubtful; see the notes after them.", "structure": {"cell": {"a": 4.81, "c": 8.597}, "sites": [["Sc", "4f", "1/3", "2/3", 0.0723], ["Co", "6h", 0.8293, 0.6586, 0.25], ["Rh", "2a", 0, 0, 0]], "relaxed_in": "r²SCAN", "starting_structure": "a calculated one from the Alexandria database"}, "values": {"sites": {"Sc": {"Vzz_1e21_V_per_m2": 0.14, "asymmetry": 0.0, "Vzz_axis": "along c (towards a neighbouring Sc)", "isotope": "45Sc", "quadrupole_coupling_size_MHz": 0.722, "highest_NQR_line_MHz": 0.155}, "Co": {"Vzz_1e21_V_per_m2": -1.07, "asymmetry": 0.31, "isotope": "59Co", "quadrupole_coupling_size_MHz": 10.9, "highest_NQR_line_MHz": 2.32}, "Rh": {"Vzz_1e21_V_per_m2": -5.85, "asymmetry": 0.0}}}, "ground_state": {"method": "r²SCAN", "program": "dft", "energy_above_hull_meV_per_atom": 61, "magnetic_order": "antiferromagnetic"}, "notes_on_the_results": {"notes": ["At Sc, a coarser mesh of k-points changes the gradient by 12%.", "At Co and Rh, a coarser mesh of k-points may change the gradient by up to a quarter, or by 0.04 × 10²¹ V/m² where it is small."]}, "run_times": {"this_property": ["r²SCAN single point with electric field gradients, 2 runs (12 atoms, spin-polarised): 26 s (600 k-points) and 61 s (1,352 k-points) on 16 vCPUs (AMD EPYC)."]}}